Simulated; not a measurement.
{"formula": "PbIn2I8", "space_group": "C2/m", "property": "spin–orbit splittings at the band edges", "method": {"name": "r²SCAN with spin–orbit coupling", "program": "dft", "known_error": "In our tests on 11 semiconductors with no atom heavier than tellurium, r²SCAN's split-off energies were typically 5% under the measured ones (in Carrier and Wei, arXiv:cond-mat/0403409), while its gaps are usually too narrow, and its spin splittings have had only one test against measurement (Sakano et al., arXiv:1205.3005)."}, "notes": ["The bands, and so the gap, were made self-consistent with spin–orbit coupling, with no atom moved.", "The crystal has an inversion, which with time reversal keeps every level twofold, so no band's spins are split.", "Coordinates of k are in the reciprocal axes of the conventional cell.", "The remaining notes are on the crystal's structure and ground state.", "Without spin–orbit coupling, the gap in r²SCAN+rVV10 of a halide of Tl or Pb is typically about 10% too narrow.", "With spin–orbit coupling a gap in r²SCAN+rVV10 is usually too narrow, so it needn't be nearer the real one than the gap without."], "caution": "The crystal's structure or ground state is in some doubt; see the notes after the results.", "values": {"r²SCAN_gap_without_the_coupling_eV": 2.11, "r²SCAN_gap_with_the_coupling_eV": 1.94, "valence_top_at": "near k = (0.33, 0, −0.08)", "conduction_bottom_at": "Γ", "valence_spin_splitting_meV": 0, "valence_spin_splitting_coefficient_α_eV_Å": 0, "conduction_spin_splitting_meV": 0, "conduction_spin_splitting_coefficient_α_eV_Å": 0}, "structure": {"cell": {"a": 15.471, "b": 8.683, "c": 7.228, "beta": 93.08}, "sites": [["Pb", "2a", 0, 0, 0], ["In", "4i", 0.1791, 0, 0.616], ["I", "4i", 0.1842, 0, 0.2363], ["I", "4i", 0.3433, 0, 0.7577], ["I", "8j", 0.0853, 0.2498, 0.7353]], "relaxed_in": "r²SCAN+rVV10", "starting_structure": "a calculated one from the Open Quantum Materials Database"}, "ground_state": {"method": "r²SCAN+rVV10", "program": "dft", "energy_above_hull_meV_per_atom": 28, "magnetic_order": "none"}, "notes_on_the_results": {"notes": ["Without the coupling, neither edge is a threefold level that lies clear of the other bands, so no split-off energy is given.", "The remaining notes are on the crystal's structure and ground state.", "The crystal's relaxation moved far from the starting structure."]}, "run_times": {"this_property": ["r²SCAN single point, 2 runs (11 atoms): 12 s (24 k-points) and 31 s (90 k-points) on 4 vCPUs (Intel Xeon).", "r²SCAN single point with band energies (11 atoms, 24 k-points, bands at 65 k-points): 22 s on 16 vCPUs (Intel Xeon).", "r²SCAN single point with band energies (11 atoms, 24 k-points, bands at 28 k-points): 27 s on 4 vCPUs (Intel Xeon).", "r²SCAN+SOC single point with band energies (11 atoms, 24 k-points, with a search for the band edges over many further k-points): 33 s on 16 vCPUs (Intel Xeon).", "Together these used 19 vCPU-minutes."]}}